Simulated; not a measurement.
{"material": "amorphous Sn₇₃W₁₉In₈ oxide", "nominal_atomic_percent": {"In": 2.54, "O": 68.25, "Sn": 23.17, "W": 6.03}, "how_its_cells_were_made": "The learned potential PET-MAD-S 1.6 cooled 6 melts of about 99 atoms (starting temperature 3500 to 3800 K) at 77 to 84 K/ps, with its pressure corrected to DFT's, to 45% of their starting temperature, and then to 300 K in a few ps. VASP, in r²SCAN+rVV10 without spin, then relaxed each glass's atoms and volume at 0 K. Springs kept the hot anions from pairing. So fast a quench leaves more disorder than a real glass has, and the composition may really crystallise or unmix.", "cells": 6, "density": {"method": "The volume that VASP's r²SCAN+rVV10 gave after the learned potential's quench.", "known_error": "It was 4% from the measured density (root mean square) in 45 oxide glasses and dense films.", "g_per_cm3": 6.37}, "thermal_conductivity": {"method": "Calculated by the harmonic theory of Allen and Feldman, in r²SCAN+rVV10 without spin, by our plane-wave PAW DFT code. That relaxed each cell's atoms again at its volume, to 0.003 eV/Å, and found its force constants by perturbation theory, at 500 eV and Γ. They were interpolated to 4×4×4 wavevectors, with the long-ranged forces of the Born charges. A mode's diffusivity sums its couplings to the others by the heat flux, and we gave that sum's delta function a Gaussian's standard deviation of 1.1 meV, which is four spacings of the lower half of the modes. The modes have Bose–Einstein statistics, and the structure is frozen at every temperature. Anharmonicity, the long free paths of sound waves, any electrons' heat and a film's interfaces are left out.", "known_error": "It usually reads low, and it failed its check on films. For about 55 bulk oxide glasses at room temperature, it gave a median 0.8 of the measured value, and 0.65 to 1.1 for eight in ten. About a quarter of those were measured as diffusivities, which we multiplied by our own heat capacities. For 19 oxide and nitride films the median was 0.8 too, but that range was 0.5 to 1.6, and it predicted the changes between one laboratory's films no better than assuming none. In–Zn and In–Ga–Zn oxides read 0.45 to 0.75, and no oxide of Hf or Zr could be checked. Other temperatures are nearly unchecked, and the cold values can be much lower still, as Si₃N₄'s was at 100 K.", "numerical_tests": "In tests on three to fourteen oxide cells each, other k-points, a higher cutoff or HSE06 moved the value at 300 K by under 2%. Twice the atoms moved Al₂O₃'s by 2%, and SiO₂'s by −1 ± 8%. VASP's force constants, with our own sum, agreed within 3% in two cells.", "at_300_k_w_per_m_k": 0.64, "its_standard_error_over_the_cells": 0.02, "by_cell_at_300_k_w_per_m_k": {"1": 0.598, "2": 0.609, "3": 0.7, "4": 0.625, "5": 0.726, "6": 0.581}, "thermal_diffusivity_at_300_k_mm2_per_s": 0.283, "by_temperature_w_per_m_k": {"100 K": 0.361, "150 K": 0.472, "200 K": 0.548, "250 K": 0.602, "300 K": 0.64, "400 K": 0.688, "500 K": 0.715, "600 K": 0.731}}, "minimum_thermal_conductivity": {"method": "Cahill and Pohl's formula, for comparison, with the speeds of sound from Voigt's averages of VASP's r²SCAN+rVV10 elastic constants. For those a learned potential proposed how the ions follow a strain.", "known_error": "For about 75 oxides and nitrides, the value at 300 K was a median 1.0 times the measured one, and 0.7 to 1.6 for eight in ten. Such cells' Young's moduli average about a fifth under the measured ones, so the speeds are probably a tenth low.", "longitudinal_and_transverse_speeds_km_per_s": [4.39, 2.34], "at_300_k_w_per_m_k": 0.81, "at_high_temperature_w_per_m_k": 0.88}, "thermodynamics": {"method": "Our harmonic sums over the same r²SCAN+rVV10 modes of our DFT code, at constant volume.", "known_error": "They weren't checked against measurements. They leave out anharmonicity, expansion, the glass transition and the configurational entropy.", "heat_capacity_j_per_g_k": {"100 K": 0.154, "150 K": 0.226, "200 K": 0.282, "250 K": 0.323, "300 K": 0.355, "400 K": 0.396, "500 K": 0.42, "600 K": 0.435}, "vibrational_entropy_at_300_k_j_per_k_and_mole_of_atoms": 20.4, "zero_point_energy_mev_per_atom": 70.1}, "vibrations": {"method": "Our sums over the same harmonic r²SCAN+rVV10 modes and Allen–Feldman diffusivities of our DFT code, with the cells pooled. A participation ratio is 1 where all atoms share a mode's energy equally.", "known_error": "They weren't checked against measurements. In four cells of various glasses, VASP's wavenumbers agreed within about 5 cm⁻¹ (root mean square). So small a cell describes the lowest band poorly, and overstates a localised mode's participation ratio.", "columns": ["per cent of the modes", "their mean diffusivity in mm²/s", "per cent of the conductivity at 300 K", "their mean participation ratio at Γ", "per cent of the infrared intensity at Γ, by the Born charges of every cell"], "by_wavenumber_per_cm": {"0 to 100": [10.4, 0.511, 25.0, 0.25, 0.8], "100 to 200": [19.1, 0.35, 30.4, 0.35, 5.4], "200 to 300": [16.6, 0.252, 17.8, 0.37, 11.1], "300 to 400": [12.8, 0.196, 9.5, 0.28, 15.3], "400 to 500": [11.8, 0.184, 7.1, 0.22, 15.2], "500 to 600": [8.7, 0.199, 4.8, 0.18, 15.7], "600 to 700": [7.5, 0.167, 2.8, 0.15, 11.9], "700 to 800": [6.6, 0.147, 1.7, 0.12, 11.4], "800 to 900": [3.8, 0.134, 0.7, 0.08, 10.1], "900 to 1000": [1.9, 0.053, 0.1, 0.05, 2.7], "1000 to 1100": [0.7, 0.009, 0.0, 0.03, 0.5]}}, "dielectric_response": {"method": "Perturbation theory in r²SCAN+rVV10 by our DFT code, on a shifted 2×2×2 mesh, with the ions' part from the harmonic modes at Γ. One soft mode can dominate that part in a cell, so these are medians over every cell.", "known_error": "These weren't themselves checked against measurements. In 356 oxide cells both constants were a median 2% above those of a method in VASP, whose static constant erred by about 25% against measured oxides. That one was 1.6 to 1.8 times too high for five of nine films with much La or Zr, and only 0.4 to 0.6 of the four highest measured constants, those of Nb₂O₅, SrTa₂O₆, LaLuO₃ and a bismuth borate.", "electronic_dielectric_constant": 4.02, "static_dielectric_constant": 12.8, "mean_born_charges_e": {"In": 3.52, "O": -2.0, "Sn": 4.17, "W": 5.22}}, "run_times": ["r²SCAN+rVV10 relaxation, perturbation theory with a field and Allen–Feldman sums in our DFT code, 6 runs (98 to 103 atoms): 546 to 674 s each on 16 vCPUs (AMD EPYC)."]}